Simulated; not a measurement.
{"formula": "PtSbS", "space_group": "Pca2_1", "property": "relaxed structure and formation energy", "method": {"name": "r²SCAN", "program": "our DFT code", "known_error": "On compounds other than oxides and halides in our tests, it missed measured formation enthalpies by 0.06 eV per atom and volumes by 1.6% on average. Its competing phases and elements may have used any of our builds. Put on one zero, their energies agreed within 0.13 meV per atom in nine of ten, but about one magnetic run in fifty ended in another state."}, "notes": ["A learned potential took the relaxation's first steps, and DFT finished it. No distortion of lower symmetry was looked for, except any that an order of spins or orbitals brings, so the crystal may be unstable against one.", "The values with spin–orbit coupling rest on a further run, with no atom moved. All the others leave it out. In our tests on six compounds, our DFT code and VASP differed by 0.01 eV per atom on average in the coupling's effect on the formation energy.", "The hull is built from a list of measured and predicted phases of these elements, in the same method. Most of those were relaxed by a learned potential and then loosely by DFT, which in a few left the potential's cell as it was.", "In our tests the cohesive energies of 22 transition metals missed by 0.4 eV per atom on average, and a compound carries its elements' errors in proportion.", "The states at the Fermi level are averaged over about 0.1 eV.", "The formation energy is relative to fcc Pt, rhombohedral Sb and orthorhombic S₈."], "structure": {"cell": {"a": 6.131, "b": 6.088, "c": 6.715}, "sites": [["Pt", "4a", -0.0093, 0.2431, 0], ["Sb", "4a", 0.1093, 0.6332, 0.1297], ["S", "4a", 0.1363, 0.1258, 0.4336]], "relaxed_in": "r²SCAN", "before_relaxation": {"source": "a calculated one from the Alexandria database", "space_group": "Pca2_1", "cell": {"a": 6.181, "b": 6.147, "c": 6.609}, "sites": [["Pt", "4a", 0.0018, 0.2394, 0], ["Sb", "4a", 0.1154, 0.6343, 0.1279], ["S", "4a", 0.1266, 0.1282, 0.414]]}}, "values": {"formation_energy_eV_per_atom": -0.453, "energy_above_hull_meV_per_atom": 37, "cohesive_energy_eV_per_atom": 4.18, "band_gap_eV": 0.0, "states_at_fermi_level_per_eV_per_atom": 0.23, "unenhanced_sommerfeld_coefficient_mJ_per_K2_per_mol_of_atoms": 0.54, "density_g_per_cm3": 9.25, "volume_Å3_per_atom": 20.89, "magnetic_order": "none", "formation_energy_with_spin_orbit_eV_per_atom": -0.432, "band_gap_with_spin_orbit_eV": 0.0, "states_at_fermi_level_with_spin_orbit_per_eV_per_atom": 0.23, "dimensions_of_bonding": 3, "is_polar": true, "nearest_neighbours_Å": {"Pt–S": 2.42, "Sb–S": 2.48}, "neighbours": {"Pt": "3 S (1 at 2.42, 1 at 2.44 and 1 at 3.13 Å) and 3 Sb (1 at 2.61, 1 at 2.63 and 1 at 2.67 Å)", "Sb": "1 S at 2.48 Å and 3 Pt (1 at 2.61, 1 at 2.63 and 1 at 2.67 Å) [4 more S at 3.63 to 3.71 Å]", "S": "3 Pt (1 at 2.42, 1 at 2.44 and 1 at 3.13 Å) and 1 Sb at 2.48 Å"}, "shortest_distances_of_other_pairs_Å": {"Sb–Sb": 3.47}, "lowest_mixture_of_other_formulas": [{"formula": "PtS2", "space_group": "P-3m1", "share_of_atoms": 0.5, "formation_energy_eV_per_atom": -0.45, "structure_is_from": "the Materials Project"}, {"formula": "PtSb2", "space_group": "Pa-3", "share_of_atoms": 0.5, "formation_energy_eV_per_atom": -0.53, "structure_is_from": "the Materials Project"}], "energy_above_that_mixture_meV_per_atom": 37}, "measured": ["Measured on PtSbS (P213): Sommerfeld coefficient 1.41 mJ/(K² mol of atoms) (from 2 to 4.5 K, from the heat capacity, on a polycrystal).", "Measured on PtSbS (P213): band gap 0 eV (a metal, no gap)."], "notes_on_the_results": {"notes": ["Through its 3 S, Pt shares corners with 6 Pt (Pt–S–Pt 107 to 123°). That count leaves out Sb.", "Another structure of this formula, one from the Materials Project in space group P2_13, lies 8 meV per atom below the crystal. That structure has a formation energy of −0.461 eV per atom and 20.3 Å³ per atom, and is listed with 12 atoms in its primitive cell. On its own mesh of k-points, that structure's gap is zero in r²SCAN. The Materials Project or the COD lists a sample in that space group.", "No lower state came from starting with parallel spins. The first, coarse run had moments, which died in the relaxation.", "Its electrons could fill whole bands, but these overlap the next by at least 0.84 eV."]}, "run_times": {"relaxation_and_ground_state": ["The learned potential PET-MAD, first guess at the structure, which DFT may not use (12 atoms): 8 s on 4 vCPUs (AMD EPYC).", "Our DFT code, r²SCAN single point, 5 runs (12 atoms): from 18 s (128 k-points, light settings) to 58 s (128 k-points, spin-polarised, light settings) on 4 vCPUs (Intel Xeon), summing to 3.3 min.", "Our DFT code, r²SCAN relaxation, 2 runs (12 atoms, 150 k-points, spin-polarised, 9 steps): 46 to 47 s each on 16 vCPUs (Intel Xeon).", "Our DFT code, r²SCAN single point with band energies (12 atoms, 200 k-points, bands at 180 k-points): 13 s on 16 vCPUs (AMD EPYC).", "Our DFT code, r²SCAN single point with density of states (12 atoms, 5×5×5 k-mesh, 10×10×10 k-mesh for the density of states): 15 s on 16 vCPUs (Intel Xeon).", "Our DFT code, r²SCAN+SOC single point with density of states (12 atoms, 5×5×5 k-mesh, 10×10×10 k-mesh for the density of states): 78 s on 16 vCPUs (Intel Xeon).", "Together these used 67 vCPU-minutes."]}}